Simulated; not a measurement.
{"property": "hyperfine couplings of a paramagnetic defect, as ESR and ENDOR would see them", "host": "monoclinic ZrO₂", "formula": "ZrO2", "defect": "Sc on a site of Zr next to Si on a site of Zr", "symbol": "Sc_Zr–Si_Zr", "charge": 0, "spin_S": "1/2", "method": "Every coupling is calculated by DFT, and not measured, in the plane-wave PAW program VASP 6.6.1 (a patched build), with the tensors as in Szász, Hornos, Marsman and Gali (Phys. Rev. B 88, 075202). Each is under its method's name: the screened hybrid HSE06; DD-PBE0, an unscreened hybrid with a share of 1/ε∞ = 0.206 of exact exchange (with ε∞ from r²SCAN in our DFT code); the meta-GGA r²SCAN; or the GGA PBEsol. With less exact exchange a trapped carrier tends to spread further. The cell has 144 sites, on r²SCAN's lattice from our DFT code, with the Γ point alone, a cutoff of 400 eV and the PAW files O, Sc_sv, Si_GW and Zr_sv_GW. The starting structure and the spin came from an earlier search over sites, shapes and spins, in r²SCAN and HSE06 in our DFT code. HSE06 relaxed it at that spin, aiming at forces under 0.05 eV/Å. Each method was then made self-consistent at that one structure and spin, from HSE06's orbitals. The contact term includes VASP's perturbative term for the core's polarisation at O and Sc, which VASP finds with a GGA's potential in every method. It leaves out the frozen core's polarisation at Si and Zr. The calculation is scalar-relativistic, with no spin–orbit coupling, and so has no g shift and no orbital term. It has no vibrations either. Nuclear spins, moments and abundances are from EasySpin's table, after Stone (IAEA INDC(NDS)-0658 and 0650).", "lab_check": "For nuclei other than transition-metal guests' own, the method passed its check against 73 measured couplings of 45 centres: HSE06's median error in a coupling's size was 7%, with 65 within 30%. DD-PBE0's was 7%, r²SCAN's 10% and PBEsol's 19%. HSE06's median error in 16 measured quadrupole couplings' sizes was 8%, and 58 of 71 centres had the point group of their source's model. Signs weren't checked, and many of the measured values were read from abstracts or from others' tables. Another 8 measured centres have no finished calculation.", "known_error": "In tests in HSE06 on a few centres, the largest coupling of the atom with the most spin changed by up to 7% in a cell twice as large (5 centres, in SiC, AlN, Si₃N₄ and HfO₂), by up to 3% with a higher cutoff and finer grids (9 centres), and by under 1% when relaxed further (10). In the first two of those tests, weaker couplings changed by up to 11% and 6%. All of those were at the Γ point. For five more centres in smaller cells of InGaZnO₄, In₂O₃ and ZnO, three of them at a mean-value point, the higher cutoff and finer grids changed none by over 4%. In narrower gaps the spin reaches further, and the errors are larger: for Se⁺ in Si, in PBEsol, 512 sites on a mesh changed the nearest Si's coupling by about 20%, and a weaker one by over a factor of two. Each PAW file was tested on a few small radicals or free ions, against all-electron X2C in PySCF in the same functional, with the coupling's operator by our own code. Each isotope below has VASP's error in a for the worst test with s-like spin, and for the worst with pure p or d spin, whose a comes from polarisation alone, where there was such a test. Those errors are percentages of the all-electron HSE06 value, and a positive one lies on the side away from zero. With p or d spin, much of r²SCAN's and PBEsol's difference from HSE06 in a is this error in the core's treatment, so b and the atoms' spins compare the functionals more fairly. The field gradients weren't tested in that way. Quadrupole couplings of B, Zn, Ga, Ge and In may be somewhat off. Searching 61 defects again, with three times the random moves, found a lower state at 7 of their 183 stable charges (4%).", "definitions": "Couplings are for H = S·A·I, with the state's whole spin S, and include the sign of the isotope's magnetic moment. The isotropic part a is the contact term. The axial part b is half of the dipolar principal value of largest size, so an axial tensor has a + 2b along its axis and a − b across it. At g = 2, 28.0 MHz splits a line by 1 mT. Vzz is the electric field gradient's principal value of largest size, and η is |Vxx − Vyy|/|Vzz|. In the methods other than HSE06, b and Vzz are from the principal values whose axes lie nearest to HSE06's. An atom's spin is the net spin, in electrons, of all the space that is nearer to it than to any other atom, so a vacancy's is shared among its neighbours. The parts by angular momentum are those within its PAW sphere, which misses much of a diffuse orbital and can take in some of a neighbour's. Places are in Å from the defect's middle. They and the axes are in the Cartesian frame of the primitive cell below. A small v is a vacancy.", "notes": ["The search met a lower state, at this charge or another, in which the host had rearranged further or another defect had formed. That state wasn't taken as a start.", "A small a of Zr is rough, and wasn't used in finding the point group. The couplings were calculated with VASP's fine grid doubled. "], "structure_in_HSE06": {"in_words": "One Si lies 0.49 Å from a 7-fold site of Zr, with 5 O at 1.66 to 1.83 Å. One Sc lies on a 7-fold site of Zr, with 6 O at 2.06 to 2.29 Å. Those two atoms are 4.29 Å apart.", "atoms_as_element_x_y_z_spin": ["Si -1.45 -1.55 0.30 0.00", "Sc 1.45 1.55 -0.30 0.00", "O 0.04 -2.30 0.38 0.01", "O -1.16 -0.11 -0.61 0.55", "O -2.54 -2.55 1.27 0.00", "O -0.95 -0.61 1.79 0.02", "O -2.21 -2.43 -1.12 0.00", "O 0.12 2.95 0.43 0.00", "O 2.91 2.62 -1.32 0.00", "O 0.50 2.08 -2.12 0.00", "O 1.96 -0.01 1.07 0.00", "O 2.50 2.56 1.33 0.00", "O 2.43 -0.09 -1.55 0.00", "O -3.37 0.08 1.20 0.00", "O -2.93 0.10 -1.73 0.43"]}, "spin_on_all_atoms_by_element": {"HSE06": {"O": 1.03, "Sc": 0.0, "Si": 0.0, "Zr": -0.02}, "DD-PBE0": {"O": 1.02, "Sc": 0.0, "Si": 0.0, "Zr": -0.02}, "r²SCAN": {"O": 1.02, "Sc": 0.0, "Si": -0.01, "Zr": -0.02}, "PBEsol": {"O": 1.01, "Sc": 0.0, "Si": 0.0, "Zr": -0.01}}, "isotopes": {"²⁹Si": {"I": "1/2", "γ/2π_MHz/T": -8.465, "natural_abundance_percent": 4.6832, "tests_on_radicals": {"with s-like spin": {"all_electron_a_in_HSE06_MHz": -416, "VASP's_error_percent": {"HSE06": 1, "r²SCAN": -5, "PBEsol": 2}}, "with pure p spin": {"all_electron_a_in_HSE06_MHz": -145, "VASP's_error_percent": {"HSE06": 3, "r²SCAN": -15, "PBEsol": 8}}, "VASP's_error_in_b_in_HSE06_percent": -1}}, "⁴⁵Sc": {"I": "7/2", "γ/2π_MHz/T": 10.359, "Q_barn": -0.22, "natural_abundance_percent": 100.0, "tests_on_radicals": {"with pure d spin": {"all_electron_a_in_HSE06_MHz": -230, "VASP's_error_percent": {"HSE06": 3, "r²SCAN": -24, "PBEsol": 4}}, "with s-like spin": {"all_electron_a_in_HSE06_MHz": 1569, "VASP's_error_percent": {"HSE06": -4, "r²SCAN": 1, "PBEsol": -4}}, "VASP's_error_in_b_in_HSE06_percent": 13}}, "¹⁷O": {"I": "5/2", "γ/2π_MHz/T": -5.774, "Q_barn": -0.0256, "natural_abundance_percent": 0.038, "tests_on_radicals": {"with s-like spin": {"all_electron_a_in_HSE06_MHz": -275, "VASP's_error_percent": {"HSE06": 3, "r²SCAN": 15, "PBEsol": 6}}, "with pure p spin": {"all_electron_a_in_HSE06_MHz": -58.8, "VASP's_error_percent": {"HSE06": 5, "r²SCAN": 69, "PBEsol": 19}}, "VASP's_error_in_b_in_HSE06_percent": 2}}, "⁹¹Zr": {"I": "5/2", "γ/2π_MHz/T": -3.975, "Q_barn": -0.176, "natural_abundance_percent": 11.22, "tests_on_radicals": {"with pure d spin": {"all_electron_a_in_HSE06_MHz": 241, "VASP's_error_percent": {"HSE06": 16, "r²SCAN": 58}}, "with s-like spin": {"all_electron_a_in_HSE06_MHz": -255, "VASP's_error_percent": {"HSE06": -12, "r²SCAN": -9, "PBEsol": -10}}, "VASP's_error_in_b_in_HSE06_percent": 0}}}, "about_the_shells": "No symmetry was imposed on the runs. The approximate point group has those of the crystal's operations that keep the nearby atoms within 0.07 Å (0.2 Å in a flexible network, if its bonds match), and the main spins and their couplings within 15%, in HSE06 or on a mesh if one was run. Spins and tensors are averaged over it, since the supercell and its k-point often have less symmetry than the defect. Where they split like nuclei by more than that, the group found is too low. A shell is the nuclei of one element that lie about as far from the defect's middle and whose principal values match within about 5% of the largest, by symmetry or by chance. Its values are their mean, and its place, neighbours and axis are those of one of them. Only the defect's own atoms, those with the most spin and the most strongly coupled are given, and none that lies nearly as close to the defect's image in the next cell. The values are for one frozen structure, whose spin can be gathered on fewer atoms than ESR finds. A real centre that hops or tunnels between like distortions shows their average, and one on another of the host's sites may differ.", "approximate_point_group": "C1", "shells": [{"nucleus": "²⁹Si", "count": 1, "role": "the defect's own", "place_Å": "-1.45 -1.55 0.30", "from_the_nearest_atom_with_the_most_spin_Å": 1.73, "neighbours": "5 O at 1.66 to 1.83 Å", "spin_on_each_atom": {"HSE06": -0.004, "DD-PBE0": -0.004, "r²SCAN": -0.005, "PBEsol": -0.002}, "spin_in_its_sphere_in_HSE06": {"s": -0.003, "p": -0.005, "d": 0.001}, "isotropic_a_MHz": {"HSE06": 22.7, "DD-PBE0": 21.8, "r²SCAN": 23.1, "PBEsol": 19.6}, "axial_b_MHz": {"HSE06": -0.57, "DD-PBE0": -0.58, "r²SCAN": -0.46, "PBEsol": -0.56}, "principal_values_in_HSE06_MHz": [23.5, 23.0, 21.5], "axis_of_b_in_HSE06": "0.46 0.70 -0.54"}, {"nucleus": "⁴⁵Sc", "count": 1, "role": "the defect's own", "place_Å": "1.45 1.55 -0.30", "from_the_nearest_atom_with_the_most_spin_Å": 3.11, "neighbours": "6 O at 2.06 to 2.29 Å", "spin_on_each_atom": {"HSE06": 0.001, "DD-PBE0": 0.001, "r²SCAN": 0.001, "PBEsol": 0.002}, "isotropic_a_MHz": {"HSE06": 0.22, "DD-PBE0": 0.28, "r²SCAN": 0.22, "PBEsol": 0.78}, "core's_part_of_a_in_HSE06_MHz": 0.02, "axial_b_MHz": {"HSE06": 0.7, "DD-PBE0": 0.71, "r²SCAN": 0.74, "PBEsol": 0.79}, "principal_values_in_HSE06_MHz": [1.61, -0.55, -0.4], "axis_of_b_in_HSE06": "0.86 0.49 0.16", "quadrupole_coupling_eQVzz/h_MHz": {"HSE06": -32.1, "DD-PBE0": -32.0, "r²SCAN": -32.2, "PBEsol": -30.8}, "η_in_HSE06": 0.49}, {"nucleus": "¹⁷O", "count": 1, "role": "the one with the most spin in HSE06", "place_Å": "-1.16 -0.11 -0.61", "neighbours": "1 Si at 1.73 Å and 1 Zr at 2.26 Å", "spin_on_each_atom": {"HSE06": 0.548, "DD-PBE0": 0.539, "r²SCAN": 0.524, "PBEsol": 0.49}, "spin_in_its_sphere_in_HSE06": {"s": 0.012, "p": 0.466}, "isotropic_a_MHz": {"HSE06": -70.6, "DD-PBE0": -65.4, "r²SCAN": -96.1, "PBEsol": -46.7}, "core's_part_of_a_in_HSE06_MHz": 76.3, "axial_b_MHz": {"HSE06": -89.0, "DD-PBE0": -87.5, "r²SCAN": -85.2, "PBEsol": -77.0}, "principal_values_in_HSE06_MHz": [-249, 18.7, 18.1], "axis_of_b_in_HSE06": "0.85 0.00 0.52", "quadrupole_coupling_eQVzz/h_MHz": {"HSE06": 8.54, "DD-PBE0": 8.4, "r²SCAN": 8.05, "PBEsol": 7.49}, "η_in_HSE06": 0.76}, {"nucleus": "¹⁷O", "count": 1, "place_Å": "-2.93 0.10 -1.73", "from_the_nearest_atom_with_the_most_spin_Å": 2.1, "neighbours": "1 O at 2.10 Å and 3 Zr at 2.11 to 2.18 Å", "spin_on_each_atom": {"HSE06": 0.426, "DD-PBE0": 0.426, "r²SCAN": 0.422, "PBEsol": 0.409}, "spin_in_its_sphere_in_HSE06": {"s": 0.012, "p": 0.368}, "isotropic_a_MHz": {"HSE06": -77.6, "DD-PBE0": -72.9, "r²SCAN": -94.7, "PBEsol": -55.3}, "core's_part_of_a_in_HSE06_MHz": 60.4, "axial_b_MHz": {"HSE06": -70.3, "DD-PBE0": -70.1, "r²SCAN": -69.4, "PBEsol": -64.8}, "principal_values_in_HSE06_MHz": [-218, -7.46, -6.98], "axis_of_b_in_HSE06": "0.76 -0.27 0.60", "quadrupole_coupling_eQVzz/h_MHz": {"HSE06": -5.51, "DD-PBE0": -5.51, "r²SCAN": -5.37, "PBEsol": -5.07}, "η_in_HSE06": 0.2}, {"nucleus": "⁹¹Zr", "count": 1, "place_Å": "-1.20 1.04 -2.56", "from_the_nearest_atom_with_the_most_spin_Å": 2.26, "neighbours": "7 O at 2.04 to 2.28 Å", "spin_on_each_atom": {"HSE06": -0.017, "DD-PBE0": -0.016, "r²SCAN": -0.015, "PBEsol": -0.012}, "spin_in_its_sphere_in_HSE06": {"s": -0.003, "p": -0.001, "d": -0.012}, "isotropic_a_MHz": {"HSE06": 13.1, "DD-PBE0": 12.1, "r²SCAN": 11.5, "PBEsol": 9.68}, "axial_b_MHz": {"HSE06": -0.55, "DD-PBE0": -0.51, "r²SCAN": -0.49, "PBEsol": -0.38}, "principal_values_in_HSE06_MHz": [14.1, 13.1, 12.0], "quadrupole_coupling_eQVzz/h_MHz": {"HSE06": -40.9, "DD-PBE0": -40.8, "r²SCAN": -39.5, "PBEsol": -39.8}, "η_in_HSE06": 0.43}, {"nucleus": "¹⁷O", "count": 1, "place_Å": "-0.95 -0.61 1.79", "from_the_nearest_atom_with_the_most_spin_Å": 2.46, "neighbours": "1 Si at 1.83 Å and 2 Zr at 2.12 to 2.13 Å", "spin_on_each_atom": {"HSE06": 0.021, "DD-PBE0": 0.022, "r²SCAN": 0.028, "PBEsol": 0.035}, "spin_in_its_sphere_in_HSE06": {"s": 0.001, "p": 0.018}, "isotropic_a_MHz": {"HSE06": -3.92, "DD-PBE0": -3.85, "r²SCAN": -5.53, "PBEsol": -3.6}, "core's_part_of_a_in_HSE06_MHz": 3.02, "axial_b_MHz": {"HSE06": -3.93, "DD-PBE0": -4.12, "r²SCAN": -5.01, "PBEsol": -5.8}, "principal_values_in_HSE06_MHz": [-11.8, 0.04, -0.02], "axis_of_b_in_HSE06": "-0.27 -0.39 0.88", "quadrupole_coupling_eQVzz/h_MHz": {"HSE06": -2.74, "DD-PBE0": -2.7, "r²SCAN": -2.56, "PBEsol": -2.38}, "η_in_HSE06": 0.73}, {"nucleus": "¹⁷O", "count": 1, "place_Å": "-5.13 -0.44 -3.26", "from_the_nearest_atom_with_the_most_spin_Å": 4.78, "neighbours": "3 Zr at 2.06 to 2.15 Å", "spin_on_each_atom": {"HSE06": 0.012, "DD-PBE0": 0.013, "r²SCAN": 0.015, "PBEsol": 0.019}, "spin_in_its_sphere_in_HSE06": {"p": 0.01}, "isotropic_a_MHz": {"HSE06": -3.1, "DD-PBE0": -3.02, "r²SCAN": -4.05, "PBEsol": -2.52}, "core's_part_of_a_in_HSE06_MHz": 1.7, "axial_b_MHz": {"HSE06": -2.23, "DD-PBE0": -2.32, "r²SCAN": -2.73, "PBEsol": -3.06}, "principal_values_in_HSE06_MHz": [-7.56, -0.93, -0.82], "axis_of_b_in_HSE06": "0.72 0.48 0.50", "quadrupole_coupling_eQVzz/h_MHz": {"HSE06": -0.68, "DD-PBE0": -0.64, "r²SCAN": -0.52, "PBEsol": -0.47}, "η_in_HSE06": 0.23}, {"nucleus": "⁹¹Zr", "count": 1, "place_Å": "-3.41 -1.55 -2.95", "from_the_nearest_atom_with_the_most_spin_Å": 3.55, "neighbours": "7 O at 2.03 to 2.36 Å", "spin_on_each_atom": {"HSE06": -0.001, "DD-PBE0": 0.0, "r²SCAN": -0.001, "PBEsol": 0.002}, "spin_in_its_sphere_in_HSE06": {"s": -0.001, "d": -0.001}, "isotropic_a_MHz": {"HSE06": 5.09, "DD-PBE0": 4.97, "r²SCAN": 5.71, "PBEsol": 5.57}, "axial_b_MHz": {"HSE06": -0.88, "DD-PBE0": -0.9, "r²SCAN": -0.92, "PBEsol": -0.96}, "principal_values_in_HSE06_MHz": [6.14, 5.81, 3.33], "axis_of_b_in_HSE06": "-0.28 0.92 0.27", "quadrupole_coupling_eQVzz/h_MHz": {"HSE06": 29.3, "DD-PBE0": 29.3, "r²SCAN": 29.1, "PBEsol": 29.1}, "η_in_HSE06": 0.95}], "agreement_between_methods": {"about": "Each is against HSE06. The overlap is 1 − Σ|s − s′|/Σ(|s| + |s′|) over all atoms, and is 1 where their spins are the same. The counts and the mean are over the shells above that have a principal value of 5 MHz or more in HSE06, and the mean is of the changes' sizes, in the principal value whose axis lies nearest to that of HSE06's largest. DD-PBE0 has nearly HSE06's share of exact exchange in this host, so their agreement is little test.", "DD-PBE0": {"overlap_of_the_atoms'_spins": 0.99, "shells_with_the_same_sign_of_a": "7 of 7", "same_strongest_shell": true, "mean_change_in_the_largest_principal_value_percent": 3}, "r²SCAN": {"overlap_of_the_atoms'_spins": 0.97, "shells_with_the_same_sign_of_a": "7 of 7", "same_strongest_shell": true, "mean_change_in_the_largest_principal_value_percent": 14}, "PBEsol": {"overlap_of_the_atoms'_spins": 0.93, "shells_with_the_same_sign_of_a": "7 of 7", "same_strongest_shell": true, "mean_change_in_the_largest_principal_value_percent": 18}}, "host_crystal": {"space_group": "P2_1/c", "primitive_cell_Å": ["5.1534 0.0000 -0.0098", "0.0000 5.2249 0.0000", "-0.8617 0.0000 5.2606"], "supercell_matrix": [[-1, -2, -1], [1, -2, 1], [-2, 1, 1]], "nearest_image_Å": 12.5}, "run_times": ["a rough start in PBEsol or PBEsol+U, an HSE06 relaxation, and the couplings in HSE06 and then in the three other methods, in VASP (144 atoms): 11,497 s on 16 vCPUs (AMD EPYC)."]}